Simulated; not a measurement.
{"formula": "Sc5Si3", "space_group": "P6_3/mcm", "property": "dilute substitutional solute", "of": {"solute": "B", "on_the_site_of": "Si"}, "method": {"name": "r²SCAN supercell, relaxed in a fixed cell and corrected for its strain", "program": "dft", "known_error": "In pure non-magnetic metals, plain r²SCAN missed 22 measured heats of solution by 0.13 eV on average and up to 0.5, 32 changes of volume by 0.6 Å³ and up to 3.8, with transition metals' the worst, and 18 bindings with a vacancy by 0.07 eV and up to 0.2, and all three heats at saturation were 0.3 to 0.7 eV too high; no compound was checked."}, "notes": ["One atom of B took the place of one of Si in a supercell of 48 atoms that repeats every 9.8 Å, and the atoms were relaxed in the fixed cell.", "An element's sites are numbered in the order in which the structure lists them."], "caution": "The crystal's structure or ground state is in some doubt; see the notes after the results.", "values": {"replaces": "Si", "heat_of_solution_from_its_element_eV": -0.42, "chemical_potential_of_the_replaced_atom_for_that_heat_from_its_element_eV": -2.16, "heat_of_solution_at_saturation_eV": 0.93, "change_of_volume_Å3_per_solute_atom": -9.4, "strongest_binding_with_a_neighbouring_vacancy_that_is_not_rare_at_that_chemical_potential_eV": 0.01, "that_vacancy_is_of": "Si"}, "structure": {"cell": {"a": 7.889, "c": 5.833}, "sites": [["Sc", "4d", "1/3", "2/3", 0], ["Sc", "6g", 0.2421, 0, 0.25], ["Si", "6g", 0.6058, 0, 0.25]], "relaxed_in": "r²SCAN", "starting_structure": "a calculated one from the Materials Project"}, "ground_state": {"method": "r²SCAN", "program": "dft", "energy_above_hull_meV_per_atom": 0, "magnetic_order": "none"}, "notes_on_the_results": {"notes": ["Its heat of solution on Si is −0.42 eV, counted from α-rhombohedral B (space group R-3m), so dissolving it gives off heat. That is for the growth of the host that favours the solute most, with a chemical potential, counted from the element at 0 K, of −2.16 eV for Si, in equilibrium with elemental Sc. At saturation the heat on Si is 0.93 eV, with chemical potentials, counted from the elements at 0 K, of −1.35 eV for B and −2.16 eV for Si, in equilibrium with elemental Sc and solid ScB₂ from the Materials Project. The higher the heat at saturation, the less dissolves there. The other elements' sites weren't calculated, and may be cheaper.", "Relaxing moves the nearest atoms: 9 Sc by between 0.15 Å inwards and 0.06 Å outwards. The B ends 0.03 Å off the site, and as nearest neighbours has 9 Sc at 2.57 to 3.21 Å. By the cell's stress and the host's bulk modulus, each atom of B would shrink the crystal by 9.4 Å³, or 48% of a mean atom's volume. For the fixed cell's strain, 0.02 eV has been taken off its energy there. This state has no moments, and no run started with one on the solute.", "Its binding energy with a vacancy of Si at 3.36 Å is 0.01 eV, which is too little to tell from none. There the B, which is on Si, moves 0.07 Å towards the empty site. With other neighbours it is 0.18 eV for Sc2 at 2.87 Å, 0.13 eV for Sc2 at 3.15 Å, 0.02 eV for Sc1 at 2.83 Å and −0.04 eV for Sc2 at 2.72 Å. Each is counted from the solute and the vacancy in cells of their own, with every cell corrected for its strain. A lone vacancy takes 1.02 eV on Si, 2.69 eV on Sc1 and 3.27 eV on Sc2, in the growth for which the heat of solution is given. A kind that takes over 0.3 eV more than the cheapest is rare, and its binding doesn't count. The binding of 0.01 eV is counted from cells with net moments of 1.9 μB for the pair, 1.8 for the lone vacancy and 0.0 for the lone B, which the real crystal may lack.", "No site between the atoms was calculated, and B usually prefers one in a metal. Each cell was relaxed again after the B, or a lone vacancy's neighbour, had been pushed 0.3 Å off its place, so that no symmetry could hold it. That gained no more than 0.02 eV. A lower form may still have been missed. Zero-point motion and the entropy of vibrations are left out.", "The remaining notes are on the crystal's structure and ground state.", "Learned potentials relaxed some other structures of this formula and put them higher, and DFT didn't calculate them, so one may still be lower."]}, "run_times": {"this_property": ["Choice of a supercell: 2 s on 16 vCPUs (AMD EPYC).", "r²SCAN single point (16 atoms, 525 k-points): 16 min on 4 vCPUs (AMD EPYC 7R43).", "r²SCAN single point, 20 runs: from 55 s (47 atoms, 175 k-points) to 9.3 min (47 atoms, 175 k-points, spin-polarised) on 16 vCPUs (AMD EPYC), summing to 65 min.", "r²SCAN relaxation in a fixed cell, 33 runs (3×3×3 k-mesh): from 24 s (47 atoms, 5 steps) to 4.5 min (47 atoms, spin-polarised, 7 steps) on 16 vCPUs, summing to 52 min.", "Together these used 32 vCPU-hours.", "Its runs, timed or not, include those on the perfect crystal, but not any shared ones behind its elements' energies and its competing phases."]}}